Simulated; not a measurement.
{"formula": "La3Mn4CmO12", "space_group": "Pm", "property": "band gap", "method": {"name": "HSE06, without phonons or spin–orbit coupling", "program": "dft", "known_error": "We have no test on such magnets, and in our tests on four magnetic dioxides of actinides HSE06 missed the measured gap by 0.3 eV on average."}, "notes": ["The least direct gap is taken within one spin.", "HSE06's band edges were sought on its k-mesh, at points where the ground state's bands lie at or near their edges, and where its own levels pointed to a narrower gap. So a place that symmetry doesn't fix is usually taken from those bands, and is only rough.", "HSE06 can hold up moments and open a false gap in a compound that is really a metal, as many with one d electron or a mixed valence are.", "HSE06 with spin–orbit coupling isn't set up here for magnets.", "Coordinates of k are in the reciprocal axes of the conventional cell.", "The remaining notes are on the crystal's structure and ground state.", "Nearly all the compounds of Cm from which the hull is built are copies of like elements' compounds, so a missing competing phase is likelier than usual.", "r²SCAN+U can choose the wrong magnetic order, or give one to a crystal that really has none."], "caution": "The crystal's structure or ground state is in some doubt; see the notes after the results.", "structure": {"cell": {"a": 5.512, "b": 7.768, "c": 5.678, "beta": 90.12}, "sites": [["La", "1a", 0, 0, 0], ["La", "1a", 0.4823, 0, 0.4972], ["La", "1b", 0.5, 0.5, 0.5894], ["Mn", "2c", 0.4908, 0.2518, 0.0431], ["Mn", "2c", 0.9924, 0.2509, 0.5444], ["Cm", "1b", 0.9797, 0.5, 0.0983], ["O", "1a", 0.5669, 0, 0.0545], ["O", "1a", 0.9151, 0, 0.5595], ["O", "1b", 0.0681, 0.5, 0.5197], ["O", "1b", 0.4005, 0.5, 0.0288], ["O", "2c", 0.2134, 0.2104, 0.2441], ["O", "2c", 0.2728, 0.2104, 0.7425], ["O", "2c", 0.7158, 0.2917, 0.3396], ["O", "2c", 0.7737, 0.2965, 0.8474]], "relaxed_in": "r²SCAN+U (U = 1.7 eV on Mn)", "starting_structure": "a guess, made by putting other elements into another crystal's structure, with its cell estimated from like compounds, by learned potentials and a fit to DFT's volumes"}, "values": {"band_gap_eV": 0.7, "gap_type": "indirect", "valence_top_at": "near k = (0.25, 0, 0)", "conduction_bottom_at": "Γ", "least_direct_gap_eV": 0.79, "least_direct_gap_at": "Γ", "band_gap_with_spin_orbit_eV": null, "sizes_of_the_largest_moments_within_atomic_spheres_μB": {"Cm": 6.44, "Mn": 3.38}}, "ground_state": {"method": "r²SCAN+U", "program": "dft", "energy_above_hull_meV_per_atom": 6, "band_gap_eV": 0.0, "band_gap_with_spin_orbit_eV": 0.0, "magnetic_order": "ferrimagnetic", "kind_of_order_is_decided_in_this_method": false}, "notes_on_the_results": {"notes": ["At their nearest, the two edges' k-points lie 0.28 Å⁻¹ apart.", "Both edges belong to the majority spin.", "The structure was relaxed as a metal's, since r²SCAN+U leaves it no gap.", "The remaining notes are on the crystal's structure and ground state.", "The magnetic order is undecided, since the lowest states are too close to rank with confidence.", "The gap depends on the order: in r²SCAN+U and on the same k-points, another state, with opposed spins and no net moment, has a gap of 0.70 eV.", "The crystal comes out as a metal with its U, which suits insulators: a U favours moments, and an order of charges or orbitals that would open a gap can be missed."]}, "run_times": {"this_property": ["HSE06 single point with band energies, 3 runs (20 atoms, 64 k-points, spin-polarised): from 20 min (bands at 5 k-points) to 29 min (bands at 12 k-points) on 16 vCPUs (Intel Xeon), summing to 70 min.", "PBEsol+U single point, 2 runs (20 atoms, 12 k-points, spin-polarised): 47 to 48 s each on 4 vCPUs (Intel Xeon).", "PBEsol+U search for the lowest filling of the orbitals (20 atoms, 12 k-points, spin-polarised, light settings): 27 s on 4 vCPUs (Intel Xeon).", "Together these used 19 vCPU-hours."]}}